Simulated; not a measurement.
{"formula": "Nb2MoS6", "space_group": "C2/m", "property": "one free layer's structure and bands, and the energy to peel it off the crystal", "method": {"name": "r²SCAN+rVV10", "program": "dft", "known_error": "In our tests its exfoliation energies lay within the wide scatter of measurements for three crystals and 35% under the one measurement for a fourth, and of gapless layers only graphene has been compared, whose work function it put 0.3 eV too low."}, "notes": ["The layer's values leave out spin–orbit coupling.", "The shortest contact between the crystal's layers is S–S.", "The layer was relaxed with about 14 Å of vacuum between its images, keeping its symmetry, and wasn't tested for distortions or unstable vibrations. Its cell is converged to about 0.3% by its stress, with any steps made between relaxations in fixed cells.", "The space group and the ground state are the bulk crystal's, as are the sizes of the errors in the later notes, though their warnings about the method hold for the layer too."], "caution": "Some of these results are doubtful; see the notes after them.", "structure": {"free_layer": {"layer_group_in_its_standard_setting": "c2/m11", "cell": {"a": 3.37, "b": 8.789, "gamma": 101.05}, "columns": ["element", "x", "y", "height_Å"], "atoms": [["Mo", 0.0, 0.0, 0.0], ["Nb", 0.3506, 0.7013, -0.007], ["Nb", 0.6494, 0.2987, 0.007], ["S", 0.889, 0.7779, -1.61], ["S", 0.5479, 0.0959, -1.591], ["S", 0.2197, 0.4394, -1.349], ["S", 0.7803, 0.5606, 1.349], ["S", 0.4521, 0.9041, 1.591], ["S", 0.111, 0.2221, 1.61]], "relaxed_in": "r²SCAN+rVV10"}, "bulk_crystal": {"cell": {"a": 15.617, "b": 3.363, "c": 7.102, "beta": 109.52}, "sites": [["Mo", "2a", 0, 0, 0], ["Nb", "4i", 0.3505, 0, 0.701], ["S", "4i", 0.1674, 0, 0.071], ["S", "4i", 0.1718, 0, 0.5687], ["S", "4i", 0.5085, 0, 0.754]], "relaxed_in": "r²SCAN+rVV10", "starting_structure": "a guess, made by putting other elements into a known structure and scaling its cell"}}, "values": {"exfoliation_energy_meV_per_Å2": 22.9, "exfoliation_energy_meV_per_atom": 74, "exfoliation_energy_from_a_better_stacking_meV_per_Å2": 24.8, "layer_band_gap_eV": 0.0, "layer_states_at_fermi_level_per_eV_per_atom": 0.25, "layer_band_overlap_eV": 0.16, "layer_work_function_eV": 5.82, "layer_magnetic_order": "none", "layer_thickness_between_outermost_nuclei_Å": 3.22, "layer_strain_when_freed_percent": {"least": 0.0, "greatest": 0.2}, "layer_spacing_in_the_crystal_Å": 6.06, "shortest_contact_between_layers_Å": 3.5}, "ground_state": {"method": "r²SCAN+rVV10", "program": "dft", "energy_above_hull_meV_per_atom": 95, "magnetic_order": "none"}, "notes_on_the_results": {"notes": ["By an estimate from runs of rigid layers, the crystal would gain 2.0 meV/Å² by sliding its layers to another stacking.", "The layer's bands overlap only slightly, and the method makes gaps too narrow, so the real layer may have one."]}, "run_times": {"this_property": ["r²SCAN+rVV10 single point, 13 runs (9 atoms): from 10 s (119 k-points, cell with vacuum) to 26 s (1,309 k-points) on 16 vCPUs (AMD EPYC), summing to 4.5 min.", "r²SCAN+rVV10 relaxation in a fixed cell, 4 runs (9 atoms, 119 k-points, cell with vacuum): from 17 s (5 steps) to 24 s (6 steps) on 16 vCPUs (AMD EPYC), summing to 77 s.", "r²SCAN+rVV10 single point with band energies, 3 runs (9 atoms, 119 k-points, cell with vacuum): from 12 s (bands at 28 k-points) to 19 s (bands at 157 k-points) on 16 vCPUs (AMD EPYC), summing to 45 s.", "Together these used 1.8 vCPU-hours."]}}